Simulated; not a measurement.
{"formula": "Sc6TeO12", "space_group": "R-3", "property": "point defect", "of": {"defect": "Yb on Sc's site"}, "method": {"name": "r²SCAN supercell at one k-point, searched from several starting structures in PBEsol, corrected for its size, and set against HSE06's band edges", "program": "VASP 6.6.1, with our DFT code for the band edges and the permittivity, and pydefect 0.10.1 for the correction", "known_error": "Levels of a 4f shell weren't checked against measurement, but in r²SCAN Eu's lay 1.1 and 2.9 eV nearer the valence band, in two crystals, than an empirical model of spectra puts them; formation energies were 0.5 eV off for Schottky and Frenkel pairs, nearly all in halides, and a like calculation of neutral oxygen vacancies was 0.8 eV off."}, "notes": ["Charges from +3 to −2 were calculated, in a supercell of 114 atoms whose images lie 11.1 Å apart. There, at one mean-value k-point, away from Γ, VASP relaxed 21 defect structures with PBEsol, and then, with r²SCAN, the best at each charge that the defect held. A relaxation stops, often at its first step in the second functional, once it is predicted to gain under 4 meV more in the first or 8 meV in the second, and that gain is counted. One that runs out of steps may have up to 50 meV left. The size correction (after Kumagai and Oba) uses a static permittivity of 17.1 to 18.2 by axis.", "Each charge's spin was chosen at a k-point that splits degenerate levels, and in PBEsol unless another came close there, so a higher one may be the true one. Only the nearest neighbours are listed, so longer bonds may be left out.", "The remaining notes are on the crystal's structure and ground state.", "The gap in r²SCAN is typically 20 to 30% too narrow, by our tests."], "caution": "Some of these results are doubtful; see the notes after them.", "structure": {"cell": {"a": 9.253, "c": 8.734}, "sites": [["Sc", "18f", 0.0342, 0.2491, 0.64], ["Te", "3a", 0, 0, 0], ["O", "18f", 0.0252, 0.2182, 0.3959], ["O", "18f", 0.0286, 0.1881, 0.8821]], "relaxed_in": "r²SCAN", "starting_structure": "a calculated one from the Materials Cloud three-dimensional crystals database, as copied in the data set Massive Atomic Diversity"}, "values": {"stable_charges": null, "transition_levels": null, "formation_energy_with_fermi_level_at_valence_band_top_eV": null, "formation_energy_with_fermi_level_in_mid_gap_eV": null}, "ground_state": {"method": "r²SCAN", "program": "our DFT code", "energy_above_hull_meV_per_atom": 0, "magnetic_order": "none"}, "notes_on_the_results": {"notes": ["The band edges are HSE06's, by our DFT code, 5.4 eV apart. Aligned by the mean electrostatic potential, HSE06's valence-band top lies 0.71 eV below r²SCAN's, and its conduction-band bottom 0.44 eV above r²SCAN's, whose gap is 4.26 eV with the supercell's settings. These values leave out spin–orbit coupling, which hardly changes the ground state's gap. Unless it is said below, a deep level stays put while those edges move, so its depth changes by that edge's shift.", "The defect's levels aren't settled, since at a charge of +2, +1 and −1 a run didn't finish or didn't settle.", "The study goes on without counting those runs of the defect, so none of the numbers below is settled. That leaves no calculated state at a charge of +2 and −1, though one there may be stable. It may lie far lower, so any formation energy below may be far too high, and any charge beyond those that were calculated is a guess. As the Fermi level rises through the gap, the defect's charge goes from +1 to 0, then −2. (+1/0) lies 0.94 eV above the valence-band top and 4.46 eV below the conduction-band bottom. (0/−2) isn't settled: at a charge of −1, a state that holds its hole may be missing. Whatever that state's energy, the charges 0 and −2 cross 4.14 eV above the valence-band top and 1.27 eV below the conduction-band bottom. The charge of 0 may not be stable at all, since the state at a charge of −1 may lie lower.", "At a charge of 0, with one unpaired electron and 93% of the atoms' spin on one Yb, it has 7 O at 2.12 to 2.52 Å, where Sc had 7 O at 2.04 to 2.66 Å. At a charge of −2, with one unpaired electron and 77% of the atoms' spin on one Yb, it has 7 O at 2.15 to 2.54 Å, where Sc had 7 O at 2.04 to 2.66 Å. At a charge of +1, with two unpaired electrons and 54% of the atoms' spin on one Yb, it has 7 O at 2.07 to 2.52 Å, where Sc had 7 O at 2.04 to 2.66 Å.", "Formation energy, not settled: 0.14 eV with the Fermi level in mid-gap (−0.81 eV at the valence-band top and −2.40 eV at the conduction-band bottom), under the conditions of growth that favour the defect most, with chemical potentials, counted from the elements at 0 K, of −6.13 eV for Yb and −6.94 eV for Sc, in equilibrium with solid Yb₆TeO₁₂ (structure by analogy). Where the energy is below zero, the defect would form until it had moved the Fermi level.", "At a charge of +1 and −2 at least one starting structure didn't settle, or rearranged the whole cell, and is left out. Where Yb has a partly filled d or f shell, its levels are less sure, since r²SCAN misplaces such a shell. Spin–orbit coupling is left out, though it is strong in the f shell of Yb."]}, "run_times": {"this_property": ["Our DFT code, HSE06 single point with band energies (19 atoms, 3×3×3 k-mesh, bands at 5 k-points): 76 s on 16 vCPUs (AMD EPYC).", "Our DFT code, r²SCAN single point with band energies (19 atoms, 100 k-points, bands at 4 k-points): 11 s on 4 vCPUs (AMD EPYC).", "Our DFT code, r²SCAN DFPT Γ-point phonons, permittivity and Born charges with their ground state (19 atoms, 54 k-points, further k-points of its own for the field's response): 33 s on 16 vCPUs (AMD EPYC).", "pydefect, finite-size charge corrections, 20 runs: 2 to 4 s each on 4 vCPUs, summing to 51 s.", "Its runs, timed or not, include those on the perfect crystal, and any on an element, but not those behind its hull of competing phases."]}}